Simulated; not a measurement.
{"formula": "PaPtCuSi2", "space_group": "I-4m2", "property": "relaxed structure and formation energy", "method": {"name": "r²SCAN", "program": "dft", "known_error": "On compounds of Pa to Cm in our tests, with or without rVV10, it missed over 50 measured formation enthalpies by 0.07 to 0.08 eV per atom and 147 volumes by 2.2% on average. Its competing phases and elements may have used any of our builds. Put on one zero, their energies agreed within 0.13 meV per atom in nine of ten, but about one magnetic run in fifty ended in another state."}, "notes": ["A learned potential took the relaxation's first steps, and DFT finished it. No distortion of lower symmetry was looked for, except any that an order of spins or orbitals brings, so the crystal may be unstable against one.", "The values with spin–orbit coupling rest on a further run, with no atom moved. All the others leave it out. With Pa to Cm we haven't tested the coupling's effect on the formation energy against measurement, and it can differ much between functionals and between programs.", "The hull is built from a list of measured and predicted phases of these elements, in the same method. Most of those were relaxed by a learned potential and then loosely by DFT, which in a few left the potential's cell as it was.", "In our tests the cohesive energies of 22 transition metals missed by 0.4 eV per atom on average, and a compound carries its elements' errors in proportion.", "In our tests the cohesive energies of Th to Cm missed by up to 1 eV per atom.", "The states at the Fermi level are averaged over about 0.1 eV.", "Our list of phases has no other structure of this formula, so none was compared.", "Few compounds of Pa have been made, so a missing competing phase is likelier than usual.", "Protactinium has no stable isotope, so this crystal is radioactive.", "DFT can miss strong correlation in the 5f bands of protactinium, so the real states at the Fermi level may be quite different."], "structure": {"cell": {"a": 4.048, "c": 9.974}, "sites": [["Pa", "2a", 0, 0, 0], ["Pt", "2c", 0, 0.5, 0.25], ["Cu", "2d", 0, 0.5, 0.75], ["Si", "4e", 0, 0, 0.384]], "relaxed_in": "r²SCAN", "before_relaxation": {"source": "a calculated one from the Alexandria database", "space_group": "I-4m2", "cell": {"a": 4.064, "c": 10.057}, "sites": [["Pa", "2a", 0, 0, 0], ["Pt", "2c", 0, 0.5, 0.25], ["Cu", "2d", 0, 0.5, 0.75], ["Si", "4e", 0, 0, 0.3847]]}}, "values": {"formation_energy_eV_per_atom": -0.759, "energy_above_hull_meV_per_atom": 0, "cohesive_energy_eV_per_atom": 5.82, "band_gap_eV": 0.0, "states_at_fermi_level_per_eV_per_atom": 0.56, "unenhanced_sommerfeld_coefficient_mJ_per_K2_per_mol_of_atoms": 1.32, "density_g_per_cm3": 11.09, "volume_Å3_per_atom": 16.34, "magnetic_order": "none", "formation_energy_with_spin_orbit_eV_per_atom": -0.769, "band_gap_with_spin_orbit_eV": 0.0, "states_at_fermi_level_with_spin_orbit_per_eV_per_atom": 0.62, "dimensions_of_bonding": 3, "is_polar": false, "nearest_neighbours_Å": {"Si–Si": 2.31, "Cu–Si": 2.43, "Pt–Si": 2.43, "Pa–Si": 3.09}, "neighbours": {"Pa": "8 Si at 3.09 Å, 4 Pt at 3.21 Å and 4 Cu at 3.21 Å", "Pt": "4 Si at 2.43 Å, 4 Cu at 2.86 Å and 4 Pa at 3.21 Å", "Cu": "4 Si at 2.43 Å, 4 Pt at 2.86 Å and 4 Pa at 3.21 Å", "Si": "1 Si at 2.31 Å, 2 Pt at 2.43 Å, 2 Cu at 2.43 Å and 4 Pa at 3.09 Å"}, "lowest_mixture_of_other_formulas": [{"formula": "Pa2Pt3CuSi4", "space_group": "P-4m2", "share_of_atoms": 0.667, "formation_energy_eV_per_atom": -0.896, "structure_is_from": "Alexandria"}, {"formula": "PaCu2Si2", "space_group": "I4/mmm", "share_of_atoms": 0.333, "formation_energy_eV_per_atom": -0.453, "structure_is_by_analogy": true}], "energy_above_that_mixture_meV_per_atom": -10}, "notes_on_the_results": {"notes": ["The formation energy is relative to tetragonal Pa, fcc Pt, fcc Cu and diamond Si.", "The relaxed crystal is itself among the listed phases, one from Alexandria.", "No lower state came from starting with parallel or opposed spins."]}, "run_times": {"relaxation_and_ground_state": ["The learned potential PET-MAD, first guess at the structure, which DFT may not use (5 atoms): 15 s on 4 vCPUs (Intel Xeon).", "r²SCAN single point, 10 runs: from 10 s (5 atoms, 400 k-points, light settings) to 49 s (10 atoms, 200 k-points, spin-polarised, light settings) on 4 vCPUs (Intel Xeon), summing to 3.2 min.", "r²SCAN single point (10 atoms, 288 k-points, spin-polarised, light settings): 29 s on 16 vCPUs (Intel Xeon).", "r²SCAN relaxation (5 atoms, 512 k-points, 6 steps): 24 s on 4 vCPUs (Intel Xeon).", "r²SCAN single point with band energies (5 atoms, 512 k-points, bands at 284 k-points): 51 s on 4 vCPUs (Intel Xeon).", "r²SCAN single point with density of states (5 atoms, 243 k-points, 1,944-point k-mesh for the density of states): 20 s on 4 vCPUs (Intel Xeon).", "r²SCAN+SOC single point with density of states (5 atoms, 243 k-points, 1,944-point k-mesh for the density of states): 14 s on 16 vCPUs (Intel Xeon).", "Together these used 32 vCPU-minutes."]}}